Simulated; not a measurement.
{"property": "XPS core-level shifts at a defect", "host": "diamond", "formula": "C", "space_group": "Fd-3m", "defect": "Sn on a site of C next to a vacancy of C", "symbol": "Sn_C–v_C(+2)", "charge": 2, "method": "Every value is calculated by DFT, and not measured, in the plane-wave PAW program VASP 6.6.1. The cell has 216 sites, on a lattice from r²SCAN in our DFT code, with one mean-value k-point, a cutoff of 410 eV and the PAW files C and Sn_d. The start is the lowest state of this charge in an earlier search of many sites, shapes and spins, in r²SCAN and HSE06. Its relaxation is in the meta-GGA r²SCAN, as a closed shell. That state's bonds, charges and core levels are used to choose at most three atoms, within 5.5 Å of the defect. On that structure, r²SCAN, the screened hybrid HSE06 and the GGA PBEsol give each one's binding energy as the difference of two total energies (ΔSCF), without and with a whole core hole. Its electron leaves the cell, the valence electrons relax, and the atoms and the other core electrons are held. The hole has no spin, and there is no spin–orbit coupling. Such an energy holds a constant of the PAW file, so only its shift is given, from a reference in the same supercell. Our own code aligns each cell with the perfect one by its far atoms' core levels, and takes out the potential of a charged defect's images, as Kumagai and Oba's point charges (Phys. Rev. B 89, 195205) in the crystal's calculated static permittivity. The warm-ups start from neutral atoms' density, which in a charged cell draws a harmless warning from VASP's mixer (BRMIX).", "definitions": "A positive shift is to a higher binding energy. It's that between two peaks of one sample, with one Fermi level, in the limit of few defects. A defect that moves the Fermi level also moves all the peaks together, which isn't counted. A charged defect's own potential is counted, with no screening by free carriers or by a nearby defect of the other sign. The initial-state part is from the Kohn–Sham core level in the ground state, and the screening part is the rest, which is negative where the electrons screen the hole better than at the reference. The final state is the one that an SCF with a closed shell reached, and there are no satellites, widths or intensities. Few atoms lie beside a dilute defect, so a shift doesn't show that its peak could be seen. A small v is a vacancy.", "lab_check": "This method missed its lab check, whose mark was a mean miss of 25%. On 36 shifts of a host's atom with one or two known bonds changed, r²SCAN's mean miss was 0.63 eV, or 56% of the measured shifts' mean size (59% in HSE06 and 52% in PBEsol). Of the 34 that were measured at 0.3 eV or more, it gave 33 the right sign and 1 almost no shift, but it gave the smaller shift of Si–H in silicon the wrong sign. All are lines of O, C, Si, Ge or As, so no metal's line was checked, and none was measured at a lone defect in a bulk crystal. They are of the same bond at a surface, at an interface or in a film, where its strain, screening and charge differ. Our shift was too large in 13 of the 14 where our defect was charged (mostly O–H), and too small in 15 of the 22 where it was neutral. On 6 shifts between two forms of a guest, mostly in heavily doped or implanted samples, r²SCAN's mean miss was 2.55 eV (89%), with every sign right. Most of that miss is from two shifts in SiO₂ between forms of opposite charge, which it made about 2.5 times too large.", "known_error": "In our tests in r²SCAN, a cell about twice as large moved 35 shifts at 16 charged defects by a mean 0.02 eV (1.5% of their mean size) and at most 0.08, and 12 shifts at 6 neutral ones by a mean 0.04 eV (6%) and at most 0.15, at a deep defect in silicon. A cutoff of 600 eV with harder PAW files for the light elements moved 20 shifts by a mean 0.01 eV (0.7%). Like atoms' core levels in the perfect cells differ by up to 0.04 eV, and mostly by under 0.01, so a shift of under 0.1 eV means little. Searching 61 defects again, with three times the random moves, found a lower state at 7 of their 183 stable charges (4%).", "notes": ["A list of an atom's neighbours stops at twelve or fourteen, and may skip mere contacts, so more atoms can lie within its range of lengths.", "With one k-point, atoms that should be alike beside a deep defect in silicon can differ in their places and shifts, and the most shifted of them is the one given. This host has shown the same error."], "lines": [{"line": "Sn 3d", "atom": "Sn1", "which": "the defect's own Sn", "neighbours_in_r²SCAN": "14 C at 2.10 to 2.69 Å", "against": "the line of Sn_C(0) in the same crystal", "no_value": {"r²SCAN": "With the core hole, the far atoms feel about half of the usual charge or less, by a rough test of ours. So unless a filled defect level is only polarised, the valence band may have given the defect much of an electron, leaving a hole spread over the cell, whose energy this cell can't give."}}, {"line": "C 1s", "atom": "C3", "which": "the C whose bonds the defect changes most, or one of several such, which is on or near a site of its own, 2.1 Å from the nearest part of the defect", "neighbours_in_r²SCAN": "3 C at 1.51 to 1.52 Å and 1 Sn at 2.10 Å", "against": "the line of C in the perfect crystal", "no_value": {"r²SCAN": "With the core hole, the far atoms feel about half of the usual charge or less, by a rough test of ours. So unless a filled defect level is only polarised, the valence band may have given the defect much of an electron, leaving a hole spread over the cell, whose energy this cell can't give."}}], "structure_in_r²SCAN": {"shape": "One Sn lies about midway between a 4-fold site of C and a 4-fold site of C, both empty, with 12 C at 2.10 to 2.69 Å.", "largest_force_eV_per_Å": 0.02, "triplet_above_the_closed_shell_at_this_structure_and_k_point_eV": 0.9, "nearest_and_most_shifted_atoms": {"columns": "atom, x, y and z (Å from the defect's middle), and initial-state shift (eV; C 1s and Sn 3d) from its own site in the perfect crystal, or for one of the defect's own atoms from its reference", "rows": ["Sn1 0.000 0.000 0.000 +2.97", "C2 1.424 -0.586 -1.424 +1.46", "C3 -1.423 0.586 1.424 +1.46", "C4 1.427 1.425 0.585 +1.29", "C5 0.584 -1.424 1.427 +1.30", "C6 -1.427 -1.425 -0.584 +1.29", "C7 -0.584 1.425 -1.427 +1.30", "C8 0.445 -1.380 -2.265 +1.54", "C9 -2.265 1.380 0.445 +1.54", "C10 -0.445 1.380 2.265 +1.54", "C11 2.265 -1.380 -0.445 +1.54", "C12 -1.380 2.266 -0.449 +1.52", "C13 0.449 2.265 1.380 +1.52", "C14 -0.449 -2.265 -1.380 +1.52", "C15 1.380 -2.265 0.449 +1.52", "C16 -2.267 -0.447 -1.380 +1.52", "C17 2.267 0.447 1.380 +1.52", "C18 1.380 -0.447 2.267 +1.53", "C19 -1.380 0.447 -2.267 +1.53"]}, "references": {"Sn_C(0)": "One Sn lies on a 4-fold site of C, with 4 C at 1.88 Å."}, "primitive_cell_Å": ["0.0000 1.7799 -1.7799", "-1.7799 -1.7799 0.0000", "0.0000 1.7799 1.7799"], "supercell_matrix": [[-3, 0, 3], [-3, 0, -3], [-3, -6, -3]], "nearest_image_Å": 10.7}, "run_times": ["r²SCAN relaxation in VASP, with core levels and a triplet's single point, 2 runs (215 to 216 atoms): 232 to 354 s each on 16 vCPUs (AMD EPYC, Intel Xeon).", "r²SCAN relaxation of the perfect cell in VASP, with core levels and Bader charges (216 atoms): 156 s on 16 vCPUs (AMD EPYC).", "r²SCAN single point in VASP, and its Bader charges in critic2 (216 atoms): 141 s on 16 vCPUs (AMD EPYC).", "r²SCAN single points without a core hole and with each, in VASP, from a semilocal warm-up, 3 runs (215 to 216 atoms): 201 to 375 s each on 16 vCPUs (AMD EPYC, Intel Xeon)."]}